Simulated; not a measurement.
{"formula": "In2AlP3", "space_group": "I-4m2", "property": "band gap", "method": {"name": "HSE06, without phonons or spin–orbit coupling, but for the values that name the coupling", "program": "dft", "known_error": "In our tests on 150 semiconductors to which it gave 1 to 4 eV, HSE06 missed the measured gap by 0.3 eV on average, and was up to about 1 eV too narrow in ionic ones."}, "values": {"band_gap_eV": 2.1, "gap_type": "direct", "valence_top_at": "Γ", "conduction_bottom_at": "Γ", "least_direct_gap_eV": 2.1, "band_gap_with_spin_orbit_eV": 2.08}, "structure": {"cell": {"a": 4.067, "c": 17.308}, "sites": [["In", "4e", 0, 0, 0.3377], ["Al", "2a", 0, 0, 0], ["P", "2c", 0, 0.5, 0.25], ["P", "4f", 0, 0.5, 0.5737]], "relaxed_in": "r²SCAN", "starting_structure": "a calculated one, made by putting other elements into a structure from the Materials Project or the Crystallography Open Database and relaxing it with the learned potential PET-OMat"}, "ground_state": {"method": "r²SCAN", "program": "dft", "energy_above_hull_meV_per_atom": 15, "band_gap_eV": 1.77, "magnetic_order": "none"}, "notes_on_the_results": {"notes": ["The gap with spin–orbit coupling is HSE06's, less the 0.02 eV that the coupling takes from the gap in r²SCAN on this structure."]}, "run_times": {"this_property": ["HSE06 single point with band energies (6 atoms, 64 k-points, bands at 1 k-point): 1.8 min on 16 vCPUs (AMD EPYC).", "r²SCAN+SOC single point with band energies (6 atoms, 64 k-points, with a search for the band edges): 34 s on 16 vCPUs (AMD EPYC).", "Together these used 38 vCPU-minutes.", "Of these, the runs added for a study of the band edges with spin–orbit coupling used 9.1 vCPU-minutes."]}}